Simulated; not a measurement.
{"title": "Selective deposition: Hf(NO₃)₄ [tetrakis(nitrato)hafnium] on a layer of the inhibitor AcOH [acetic acid] on bare Ru(0001)", "layer": {"each_molecule_binds_by": "AcOH → C₂H₃O₂* + ½ H₂", "molecules_in_the_full_cell": 12, "molecules_per_nm2": 7.6, "note": "The layer is taken as given here, whether or not it would form and last at a process's temperature."}, "notation": "A star marks what is bound to the surface, and an inhibitor's group is written as its formula in square brackets.", "series": [{"series": "Selective deposition: Hf(NO₃)₄ [tetrakis(nitrato)hafnium] on a layer of AcOH [acetic acid] on each surface", "what_changes": "the surface"}, {"series": "Selective deposition: each precursor on a layer of AcOH [acetic acid] on bare Ru(0001)", "what_changes": "the precursor"}, {"series": "Selective deposition: Hf(NO₃)₄ [tetrakis(nitrato)hafnium] on a layer of each inhibitor on bare Ru(0001)", "what_changes": "the inhibitor"}], "method": {"slab": "The slab was cut from the bulk crystal, with 4 atomic layers. The lowest 2 are held at the bulk's places. Its pattern was then repeated in a wider cell. Learned potentials proposed the layer's packing. For this record DFT relaxed all but the 50 held atoms of the slab's 184 (Ru₁₀₀C₂₄H₃₆O₂₄), in a periodic cell of 13.49 by 13.49 Å at 120° (1.57 nm²) that is 30 Å high. Those atoms and that height are the full layer's.", "dft": "Plane-wave PAW DFT, with a cutoff of 540 eV (around which the plane waves fade out), a 2×2 mesh of k-points shifted from Γ by 0.5 and 0.5 of a step, Gaussian smearing of 0.2 eV and a dipole correction. Each gas is one molecule in a box, at the same cutoff. Structures were converged on r²SCAN+rVV10's own forces, to 0.05 eV/Å, or at worst 0.1, unless a doubt says otherwise, by our optimiser, in which a learned potential only chooses the next point. Each energy is then a single point with a search for lower electronic states, magnetic ones included. The values in optB88-vdW and rev-vdW-DF2 are such single points on r²SCAN+rVV10's structures, and not those methods' own minima or saddles.", "search": "The structures were proposed by the potential PET-MAD (PET-MAD-S 1.6, learned from r²SCAN without spin), with D3(BJ) added. For binding, the whole precursor was dropped on the layer from up to 28 starts, and the lowest were briefly annealed with the layer. A reaction's own start counts as bound too, unless the potential's way in to it has a hump that would hinder it. A lower start behind such a hump is noted, or listed as a reaction if it binds by over 1.8 eV. Each search's energies count from the lowest, in DFT, of a few forms of the layer alone, among them any lower one that it had itself made. These reactions were searched, unless a note says otherwise: the sort that is fastest on the clean face and up to two others, at the roomiest places that the layer leaves, and the likeliest of a few sorts of attack on the inhibitor. For each, the precursor was lowered into the layer from up to 28 starts, held with its bonds half made, and annealed. The lowest structures were climbed to saddles, or scanned along those bonds. Where the top was low, the precursor was also drawn back out by stages, to look for a higher point on its way in. DFT then converged the best path's top and its products, but didn't follow the path between them. A saddle has a negative curvature in DFT along the reacting bonds, and may have soft unstable motions besides. Where none was reached, the top is a structure that springs held, without the springs' energy, which can lie above or below the true saddle. Where the way in has a top too, the values are for the one whose free energy at 500 K is estimated to be higher, and each rate takes whichever is higher by its own method and temperature. A second learned potential also annealed some of the best structures, and its structure is used where DFT found that clearly lower. A lower pose or path, or another reaction altogether, may exist.", "states": "All of these are r²SCAN+rVV10's, unless a key names another method. An atom's number is its place in the cell, and a bonded neighbour is any atom within about 1.3 times the sum of the covalent radii, which at a saddle can be a mere contact. Energies count from the surface before the step, with any arriving gas far away. The dipole is the whole cell's, and is positive where its positive end is on top. The room above a site is the mean distance to the inhibitors' nearest heavy atom from points 1.5, 3 and 4.5 Å above it, each counted up to 6 Å. Positions are those of the precursor and the atoms that hold it, with the vacuum along +z.", "rates": "Rates are by transition-state theory, from each named method's energies on r²SCAN+rVV10's structures, with a value for each temperature. The spread is the range of the methods' logarithms. rev-vdW-DF2 and optB88-vdW are close kin, so their agreement shows little. Gases are ideal, with their translation, rigid rotation, symmetry number and spin. Estimated vibrations come from a rule of ours, which turns a gas's rigid motions into soft vibrations and is fitted to calculated ones, so their prefactors are only typical ones. On 919 calculated states, most of them outside that fit, it misses the free energy's thermal part by 12% on average (about 13-fold in a rate at 280 °C), and by far more with bulky ligands, so it's shifted to match a like calculated state where there is one. For a bulky precursor that is bonded or reacting on an insulator's layer, that shift instead comes from fits of ours to how tightly its structure is held, made on about 4,000 calculated states. With each face left out in turn, they miss those states' thermal part by 5% on average (about threefold in a rate at 250 °C). They're less sure in the most crowded states, and at a top that is no saddle. On a conductor's layer the same fits are used, and are less sure, since they were made on insulators. They're corrected there by half of their mean miss on the clean face, for that precursor or else for others. Every site is taken to cover 0.2 nm², to match the calculated one, to ignore its neighbours and to trap each molecule that strikes it while it's empty. Desorption follows from that by detailed balance. “At once” marks a constant over kT/h, about 10¹³ s⁻¹, where this theory fails and no spread is given. A reaction's rate is how fast an unreacted site is converted for good, if that were its only reaction. A product can fall back until its by-product leaves, or until a further step uses it up, which is assumed to take a second. Only the time that a site spends unreacted is counted, so a rate can exceed that step's. The rate includes the wait for a molecule, so it can't exceed the collisions, and methods that all reach that limit may still differ on the barrier. Tunnelling, other conformers and a weakly bound molecule's free gliding are left out, so the spread isn't the whole error. These are single steps on an ideal face, and not rates of growth."}, "known_errors": ["This method's transition states missed our check against measurements: r²SCAN+rVV10 put 18 of 19, mostly of small molecules on silicon and metals, lower against the gas than experiments do, and was off by 0.38 eV on average (76% of their mean size, or 3.7 decades in a rate at 250 °C), and rev-vdW-DF2 by 0.30 eV (59%). A second check judged r²SCAN+rVV10's mean errors by pass marks that we fixed beforehand. Its measurements are mostly of small molecules, and its desorptions mostly of weakly bound ones, near 200 K. The 55 free-energy barriers to desorption from metals were 22% off, mostly too high, which passes, but is no better than guessing one value for all (rev-vdW-DF2 was 30% off, mostly too low, and misses). Without Au and Ag r²SCAN+rVV10's error is 32%, which would miss. The 31 on bare oxides and graphite were 18% off, which passes (rev-vdW-DF2 was 29% off, and misses). The 20 prefactors of desorption were 1.5 decades off, mostly too high, which only just passes, but is no better than guessing one value for all. The 16 free-energy barriers to a first reaction on metals were 26% off, mostly too low, which misses (rev-vdW-DF2 was 26% off, mostly too low, and misses). The 14 free-energy barriers to a layer's decomposition on metals were 51% off, mostly too high, which misses, and is no better than guessing one value for all (rev-vdW-DF2 was 50% off, and misses). The worst was four times too high, in a perfect layer that left its fragments no free site, and 3 more layers gave no value. The 10 chances that a precursor reacts at a collision were 4.2 decades off, too high in 8, which misses, and is no better than guessing one value for all (rev-vdW-DF2 was 4.0 decades off, too high in 8, and misses). About half of those references are our estimates from the dose that saturates a face, whereas the calculation is for its best site. The 12 chances that H₂ or CH₄ reacts at a collision with a metal were 1.6 decades off, too high in 12, which passes (rev-vdW-DF2 was 1.0 decades off, too high in 10, and passes). The 43 full layers' densities were 27% off, which misses. On metals the outcome was right for 42 of 43 molecules that react on heating, and 18 of 27 that leave whole, which misses. Another 5 of its slowest cases hadn't ended. No rate was checked for a precursor of Mo, Ru or Hf, on a native oxide, or for any precursor on a layer.", "The layer is one packing in a small periodic cell, on an ideal slab, and a missing molecule repeats in every cell. A real layer has a range of gaps, and boundaries and dirt, and can spread aside to make room. A co-reactant can also change it, as by hydrolysing a silane's remaining ligands. So these numbers don't say whether a real film grows. No barrier in a layer has been checked against a measurement.", "Forty cases on layers were searched again, from another seed and with twice the effort. In r²SCAN+rVV10, 76 bound states moved by 0.06 eV on average (5% of the binding), and three were lower by 0.2 to 0.9 eV. 126 reactions' tops moved by 0.15 eV (13% of their mean distance from the gas's level): 12 were lower by 0.2 to 1.3 eV, and 14 higher by 0.2 to 1.0. So the fastest rate at 250 °C moved over a hundredfold on 17 of 75 faces. Both searches share their potentials and their rules for sites, and can miss the same path.", "Outside the rates, energies are electronic ones, extrapolated to no smearing, with no zero-point, thermal or entropy terms and no spin–orbit coupling. They hold for this slab and coverage, and the slab's size wasn't varied for this case.", "These are calculated steps on ideal slabs, and no forecast of whether or where a film grows, even where the methods agree. A rule that we built on such steps called 22 of 50 published cases of selective deposition rightly (44%), where always saying “no selectivity” gets 25."], "on_the_full_layer": {"the_layer_alone": {"room_above_the_roomiest_site_Å": 2.2, "work_function_eV": 3.01, "dipole_e_Å": 1.8}, "binding": {"doubts": ["Some of these results are doubtful; see the notes after them."], "value": {"quantity": "adsorption energy of the whole precursor, which is negative where it binds", "eV": {"r²SCAN+rVV10": -0.84, "optB88-vdW": -1.07, "rev-vdW-DF2": -0.84}, "agreement": "The slab's 3 methods with dispersion agree on the sign, and span 0.23 eV, or 27% of r²SCAN+rVV10's value."}, "held_by": "the charge that it has traded with the surface, with no bond or hydrogen bond, going by distances", "shortest_distances_Å": {"its O to an inhibitor's H": 2.4}, "height_of_its_Hf_above_the_undisturbed_layer's_highest_heavy_atom_Å": 4.1, "bader_charge_of_the_bound_molecule_e": -0.44, "notes_on_the_results": {"doubts": ["The bound precursor is partly or wholly an ion, with no bond to the face or the layer. Such ions repel, so this binding holds only for about one to a cell, and doesn't show that they would fill the sites. No hybrid checked that transfer of charge, which semilocal functionals tend to overstate."]}}, "reactions": [{"sort": "scission of its N–O bond"}, {"sort": "an attack at the O that anchors the inhibitor, with a ligand going to the face's Ru"}], "rates": {"celsius": [150, 250, 350], "gas_pressure_Pa": 10, "log10_collisions_with_a_site_per_second": [4.1, 4.0, 4.0], "the_whole_molecule": {"vibrations": "estimated", "entropy_of_adsorption_J_per_mol_K_at_250_C_and_1_bar": -188, "desorption": {"log10_prefactor_per_second_at_250_C": 17.7, "arrhenius_activation_energy_eV_at_250_C": {"r²SCAN+rVV10": 0.73, "rev-vdW-DF2": 0.73, "optB88-vdW": 0.96}, "log10_rate_constant_per_second": {"r²SCAN+rVV10": [8.9, 10.6, 11.7], "rev-vdW-DF2": [8.9, 10.6, 11.7], "optB88-vdW": [6.2, 8.4, 9.9], "spread": [2.7, 2.2, 1.8]}}, "log10_share_of_sites_taken_if_it_did_not_react": {"r²SCAN+rVV10": [-4.8, -6.6, -7.7], "rev-vdW-DF2": [-4.9, -6.6, -7.7], "optB88-vdW": [-2.1, -4.4, -5.9], "spread": [2.8, 2.2, 1.8]}}}}, "on_the_layer_with_one_molecule_missing": {"the_layer_alone": {"room_above_the_roomiest_site_Å": 2.9, "work_function_eV": 3.06, "dipole_e_Å": 1.76}, "binding": {"doubts": ["Some of these results are doubtful; see the notes after them."], "value": {"quantity": "adsorption energy of the whole precursor, which is negative where it binds", "eV": {"r²SCAN+rVV10": -0.81, "optB88-vdW": -1.02, "rev-vdW-DF2": -0.8}, "agreement": "The slab's 3 methods with dispersion agree on the sign, and span 0.22 eV, or 27% of r²SCAN+rVV10's value."}, "held_by": "the charge that it has traded with the surface, with no bond or hydrogen bond, going by distances", "shortest_distances_Å": {"its O to an inhibitor's H": 2.43}, "height_of_its_Hf_above_the_undisturbed_layer's_highest_heavy_atom_Å": 3.9, "bader_charge_of_the_bound_molecule_e": -0.43, "notes_on_the_results": {"doubts": ["The bound precursor is partly or wholly an ion, with no bond to the face or the layer. Such ions repel, so this binding holds only for about one to a cell, and doesn't show that they would fill the sites. No hybrid checked that transfer of charge, which semilocal functionals tend to overstate."]}}, "reactions": [{"sort": "scission of its N–O bond", "equation": "Hf(NO₃)₄ → HfN₄O₁₂*, with its ring open"}, {"sort": "an attack at the O that anchors the inhibitor, with a ligand going to the face's Ru", "equation": "[C₂H₃O₂]* + Hf(NO₃)₄ → NO₃* + [C₂H₃O₂]Hf(NO₃)₃*", "outcome": "Its products didn't keep their bonds as DFT relaxed them."}], "rates": {"celsius": [150, 250, 350], "gas_pressure_Pa": 10, "log10_collisions_with_a_site_per_second": [4.1, 4.0, 4.0], "the_whole_molecule": {"vibrations": "estimated", "entropy_of_adsorption_J_per_mol_K_at_250_C_and_1_bar": -188, "desorption": {"log10_prefactor_per_second_at_250_C": 17.7, "arrhenius_activation_energy_eV_at_250_C": {"r²SCAN+rVV10": 0.7, "rev-vdW-DF2": 0.68, "optB88-vdW": 0.9}, "log10_rate_constant_per_second": {"r²SCAN+rVV10": [9.3, 10.9, 12.0], "rev-vdW-DF2": [9.5, 11.1, 12.1], "optB88-vdW": [6.9, 9.0, 10.3], "spread": [2.6, 2.1, 1.8]}}, "log10_share_of_sites_taken_if_it_did_not_react": {"r²SCAN+rVV10": [-5.2, -6.9, -8.0], "rev-vdW-DF2": [-5.4, -7.0, -8.1], "optB88-vdW": [-2.8, -4.9, -6.3], "spread": [2.6, 2.1, 1.8]}}, "reactions": [{"equation": "Hf(NO₃)₄ → HfN₄O₁₂*, with its ring open"}]}}, "run_times": ["annealing of the layer with the learned potential PET-MAD and D3(BJ), 2 runs (177 to 184 atoms): 504 to 628 s each on 16 vCPUs (AMD EPYC).", "search for the precursor's poses on the layer with the learned potential PET-MAD and D3(BJ), 2 runs (194 to 201 atoms): 960 to 1,005 s each on 16 vCPUs (AMD EPYC).", "search for the precursor's reaction in the layer with the learned potential PET-MAD and D3(BJ), 4 runs (194 to 201 atoms): 3,846 to 6,202 s each on 16 vCPUs (AMD EPYC, Intel Xeon).", "r²SCAN+rVV10 relaxation of a molecule in the DFT code, with the learned potential PET-MAD choosing the steps (17 atoms): 43 s on 16 vCPUs (AMD EPYC).", "r²SCAN+rVV10 single point of a molecule in the DFT code, with a search for lower electronic states (17 atoms): 58 s on 16 vCPUs (AMD EPYC).", "r²SCAN+rVV10 relaxation, with the learned potential PET-MAD choosing the steps, 17 runs (177 to 201 atoms): 134 to 2,732 s each on 16 vCPUs (AMD EPYC, Intel Xeon).", "anneals by molecular dynamics, and relaxations with a learned potential, and not DFT, 8 runs (194 to 201 atoms): 58 to 208 s each on one shared H100.", "a run of the DFT code that needed more memory, 6 runs (194 to 201 atoms): 811 to 4,434 s each on 16 vCPUs (AMD EPYC, Intel Xeon).", "r²SCAN+rVV10 single point, with a search for lower electronic states, 4 runs (194 to 201 atoms): 3,296 to 7,657 s each on 32 vCPUs (Intel Xeon).", "r²SCAN+rVV10 single point, with a search for lower electronic states, 7 runs (177 to 201 atoms): 3,303 to 8,435 s each on 16 vCPUs (AMD EPYC, Intel Xeon).", "r²SCAN+rVV10 search for a saddle in the DFT code, with the learned potential PET-MAD choosing the steps, 5 runs (194 to 201 atoms): 838 to 6,984 s each on 16 vCPUs (AMD EPYC, Intel Xeon).", "rev-vdW-DF2 single point, with a search for lower electronic states, 8 runs (177 to 201 atoms): 978 to 4,383 s each on 16 vCPUs (AMD EPYC, Intel Xeon).", "optB88-vdW single point, with a search for lower electronic states, 8 runs (177 to 201 atoms): 1,205 to 2,109 s each on 16 vCPUs (AMD EPYC, Intel Xeon).", "rev-vdW-DF2 single point of a molecule in the DFT code, with a search for lower electronic states (17 atoms): 25 s on 16 vCPUs (AMD EPYC).", "optB88-vdW single point of a molecule in the DFT code, with a search for lower electronic states (17 atoms): 22 s on 16 vCPUs (AMD EPYC).", "rev-vdW-DF2 single point, with a search for lower electronic states, 3 runs (194 to 201 atoms): 412 to 1,098 s each on 32 vCPUs (AMD EPYC, Intel Xeon).", "optB88-vdW single point, with a search for lower electronic states, 3 runs (194 to 201 atoms): 960 to 1,752 s each on 32 vCPUs (Intel Xeon).", "r²SCAN+rVV10 held relaxation, with the learned potential PET-MAD choosing the steps (194 atoms): 361 s on 16 vCPUs (AMD EPYC)."]}